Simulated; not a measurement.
{"formula": "CdZnS2", "space_group": "Pna2_1", "property": "Seebeck coefficient against doping and temperature", "of": {"carriers": "electrons"}, "method": {"name": "Boltzmann equation at a constant relaxation time, on r²SCAN's bands with spin–orbit coupling", "program": "The DFT code and BoltzTraP2 26.3.1", "known_error": "In our only tests with gaps over 1 eV in r²SCAN, on three oxides and TiCoSb, whose gaps reach 2.2 eV, it fell short of all 14 measured coefficients, typically by a third."}, "notes": ["BoltzTraP2 interpolated the bands from 100 k-points that symmetry leaves distinct, and misses further points near the edges by about 1 meV.", "Each mass is that of one parabolic band with as many electrons and the same conductivity or Seebeck coefficient.", "The values without an axis are for grains of all orientations side by side.", "While one sign of carrier conducts, the coefficient depends on how the relaxation time changes with energy, and not on its length. The second set of values has scattering in proportion to the density of states, which in doped crystals missed measurements by more, nearly always falling short, and sometimes had the wrong sign.", "The highest power factor is sought among the dopings of 10¹⁷ to 10²¹ per cm³ that give the coefficient the carriers' own sign, and leave the Fermi level within 0.5 eV of the gap.", "Doping only moves the Fermi level in the static crystal's bands, which is crude at 10²¹ per cm³. Phonon drag and polarons are left out, and whether the crystal can be so doped or so heated isn't calculated.", "The remaining notes are on the crystal's structure and ground state.", "The gap in r²SCAN is typically 20 to 30% too narrow, by our tests."], "caution": "Some of these results are doubtful; see the notes after them.", "values": {"net_doping_per_cm3": [1e+18, 1e+19, 1e+20, 1e+21], "seebeck_coefficient_microvolt_per_K": {"300 K": [-276, -109, -29, null], "600 K": [-367, -181, -57, null], "900 K": [-422, -231, -84, null]}, "seebeck_coefficient_with_scattering_by_density_of_states_microvolt_per_K": {"300 K": [-226, -73, -11, null], "600 K": [-313, -132, -24, null], "900 K": [-364, -176, -39, null]}, "seebeck_coefficient_by_axis_microvolt_per_K": {"a": {"300 K": [-276, -108, -28, null], "600 K": [-366, -181, -57, null], "900 K": [-422, -230, -83, null]}, "b": {"300 K": [-276, -109, -29, null], "600 K": [-367, -181, -57, null], "900 K": [-422, -231, -84, null]}, "c": {"300 K": [-276, -109, -29, null], "600 K": [-367, -181, -57, null], "900 K": [-422, -231, -84, null]}}, "conductivity_over_relaxation_time_1e18_per_ohm_m_s": {"300 K": [0.15, 1.4, 11, null], "600 K": [0.14, 1.4, 11, null], "900 K": [0.13, 1.3, 11, null]}, "conductivity_over_relaxation_time_by_axis_1e18_per_ohm_m_s": {"a": {"300 K": [0.14, 1.4, 11, null], "600 K": [0.13, 1.3, 10, null], "900 K": [0.12, 1.2, 10, null]}, "b": {"300 K": [0.15, 1.4, 11, null], "600 K": [0.14, 1.3, 11, null], "900 K": [0.13, 1.3, 11, null]}, "c": {"300 K": [0.16, 1.5, 12, null], "600 K": [0.15, 1.4, 12, null], "900 K": [0.14, 1.4, 11, null]}}, "fermi_level_above_the_conduction_band_bottom_eV": {"300 K": [-0.01, 0.08, 0.37, null], "600 K": [-0.09, 0.06, 0.36, null], "900 K": [-0.19, 0.01, 0.34, null]}, "conductivity_mass_in_electron_masses": {"300 K": [0.19, 0.2, 0.25, null], "600 K": [0.2, 0.21, 0.26, null], "900 K": [0.21, 0.22, 0.26, null]}, "seebeck_mass_in_electron_masses": {"300 K": [0.18, 0.18, 0.21, null], "600 K": [0.19, 0.19, 0.21, null], "900 K": [0.19, 0.19, 0.21, null]}, "highest_power_factor_over_relaxation_time_1e10_W_per_m_K2_s": {"300 K": 1.7, "600 K": 4.7, "900 K": 8.4}, "doping_at_that_power_factor_per_cm3": {"300 K": 7e+18, "600 K": 2e+19, "900 K": 4e+19}, "seebeck_coefficient_at_that_power_factor_microvolt_per_K": {"300 K": -130, "600 K": -136, "900 K": -138}, "gap_of_these_bands_eV": 2.06}, "structure": {"cell": {"a": 6.866, "b": 7.988, "c": 6.5}, "sites": [["Cd", "4a", 0.0876, 0.1235, 0], ["Zn", "4a", 0.0781, 0.6261, -0.0003], ["S", "4a", 0.0678, 0.6115, 0.6402], ["S", "4a", 0.097, 0.1386, 0.6083]], "relaxed_in": "r²SCAN", "starting_structure": "a calculated one from the Alexandria database"}, "ground_state": {"method": "r²SCAN", "program": "dft", "energy_above_hull_meV_per_atom": 6, "magnetic_order": "none"}, "notes_on_the_results": {"notes": ["The bands have a gap of 2.06 eV, against a gap of 2.07 eV without spin–orbit coupling.", "Within 0.3 eV of their bottom, the conduction bands have minima at Γ (one valley).", "A null Seebeck coefficient at one doping is where the Fermi level would lie over 0.5 eV beyond the gap, which wasn't calculated."]}, "run_times": {"this_property": ["r²SCAN+SOC single point with band energies, 4 runs (16 atoms, 36 k-points): from 20 s (bands at 4 k-points) to 47 s (bands at 61 k-points) on 16 vCPUs (AMD EPYC), summing to 2.2 min.", "BoltzTraP2, band interpolation and Boltzmann transport (16 atoms, 18 bands, 100 irreducible k-points): 12 s on 4 vCPUs (AMD EPYC).", "BoltzTraP2, band interpolation and search for valleys (16 atoms, 18 bands, 100 irreducible k-points): 7 s on 4 vCPUs (AMD EPYC).", "Together these used 37 vCPU-minutes."]}}